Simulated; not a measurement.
{"formula": "YAgO3", "space_group": "Pbcm", "property": "refractive index and optical absorption", "method": {"name": "r²SCAN by independent particles, moved to HSE06's gap, without excitons, local fields, phonons or spin–orbit coupling", "program": "dft", "known_error": "In our tests on 54 crystals with direct gaps over 1.2 eV, it missed the refractive index measured below the gap by 3% on average, while Abbe numbers were about a quarter too high, and absorption near the edge was often only half the measured."}, "notes": ["If this gap lies between the filled and the empty d levels of Ag, excitations within that shell can absorb light far below it.", "The onsets share the error of HSE06's gap. In our one test on a compound with trivalent Cu, Ag or Au, the mixed-valent AgO, HSE06's gap was a few tenths of an eV narrower than the measured one, though it often overstates other metals' gaps between d levels.", "Coordinates of k are in the reciprocal axes of the conventional cell.", "The remaining notes are on the crystal's structure and ground state.", "In our tests on oxides and fluorides of Cu or Ag that is beyond divalent, the gap in r²SCAN was typically 45 to 65% narrower than HSE06's, which may itself be too wide."], "structure": {"cell": {"a": 3.755, "b": 12.71, "c": 5.528}, "sites": [["Y", "4d", 0.2403, 0.0769, 0.25], ["Ag", "4d", 0.434, 0.8282, 0.25], ["O", "4c", 0.2935, 0.25, 0], ["O", "8e", 0.2444, 0.576, 0.5007]], "relaxed_in": "r²SCAN", "starting_structure": "a guess, made by putting other elements into a known structure and scaling its cell"}, "values": {"refractive_index_at_long_wavelengths": 2.4, "electronic_permittivity": 5.78, "refractive_index_at_589_nm": 2.6, "refractive_index_at_589_nm_by_polarisation": {"along a": 2.34, "along b": 2.58, "along c": 2.87}, "birefringence_at_long_wavelengths": 0.405, "birefringence_at_589_nm": 0.524, "abbe_number": 7.9, "onset_of_direct_absorption_at_1_per_μm_eV": 3.05, "onset_above_band_gap_eV": 0.05, "onset_of_direct_absorption_at_10_per_μm_eV": 3.27, "direct_absorption_at_589_nm_per_μm": 0, "efficiency_of_an_ideal_solar_cell_0.5_μm_thick_by_direct_absorption_percent": 4.1}, "ground_state": {"method": "r²SCAN", "program": "dft", "energy_above_hull_meV_per_atom": 29, "magnetic_order": "none"}, "notes_on_the_results": {"notes": ["Every transition is moved up by 1.19 eV, which makes the least direct gap 2.99 eV, as in HSE06. That is also its band gap.", "The transition across r²SCAN's least direct gap, at a point near k = (0, 0, 0.38), is weak: its Kane energy 2|p|²/m is 0.05 eV, as a mean over polarisations (0.00 along a, 0.00 along b and 0.14 along c). The first transition at that point whose mean Kane energy is 1 eV or more lies 1.32 eV higher.", "Some polarisation reaches 1 per μm at 3.00 eV, and at 3.14 eV all of them do, a spread of 0.14 eV. By axis, it is first reached at 3.08 eV along a, 3.14 eV along b and 3.00 eV along c.", "Up to 10 eV, the mean ε₂, smoothed by 0.1 eV, has a peak of 9.2 at 3.6 eV.", "Sunlight (AM1.5G) offers 1.9 mA/cm² above the band gap of 2.99 eV, of which a film 500 nm thick on a mirror, with no reflection at its front, absorbs 1.7. With only the radiative loss of a perfect absorber with that gap, a film's efficiency would be 4.1%.", "In hindsight, the test on AgO probably shows no error of HSE06's."]}, "run_times": {"this_property": ["HSE06 single point with band energies (20 atoms, 32 k-points, bands at 6 k-points): 27 s on 16 vCPUs (AMD EPYC).", "r²SCAN single point with independent-particle optics (20 atoms, 72 k-points, 174 bands, k·p interpolation between the k-points): 95 s on 4 vCPUs (AMD EPYC).", "r²SCAN single point with independent-particle optics (20 atoms, 72 k-points, 1 k-point for the optics, 49 empty bands): 25 s on 4 vCPUs (AMD EPYC).", "Together these used 15 vCPU-minutes."]}}